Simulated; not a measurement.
{"formula": "K2YbCuCl6", "space_group": "Fm-3m", "property": "relaxed structure and formation energy", "method": {"name": "r²SCAN+rVV10", "program": "dft", "known_error": "On compounds with a large volume per atom in our tests, it missed measured formation enthalpies by 0.06 eV per atom and volumes by 1.7% on average. Its competing phases and elements may have used any of our builds. Put on one zero, their energies agreed within 0.13 meV per atom in nine of ten, but about one magnetic run in fifty ended in another state."}, "notes": ["A learned potential took the relaxation's first steps, and DFT finished it. No distortion of lower symmetry was looked for, except any that an order of spins or orbitals brings, so the crystal may be unstable against one.", "The values with spin–orbit coupling rest on a further run, with no atom moved and the spins started along c. All the others leave it out.", "The hull is built from a list of measured and predicted phases of these elements, in the same method. Most of those were relaxed by a learned potential and then loosely by DFT, which in a few left the potential's cell as it was.", "In our tests the cohesive energies of 22 transition metals missed by 0.4 eV per atom on average, and a compound carries its elements' errors in proportion.", "The states at the Fermi level are averaged over about 0.1 eV.", "The formation energy is relative to bcc K, fcc Yb, fcc Cu and Cl₂ molecules.", "Our list of phases has no other structure of this formula, so none was compared.", "r²SCAN+rVV10 can give a metal moments that are too large, or that the real one lacks, and can choose the wrong order."], "caution": "Some of these results are doubtful; see the notes after them.", "structure": {"cell": {"a": 10.095}, "sites": [["K", "8c", 0.25, 0.25, 0.25], ["Yb", "4a", 0, 0, 0], ["Cu", "4b", 0.5, 0.5, 0.5], ["Cl", "24e", 0.2571, 0, 0]], "relaxed_in": "r²SCAN+rVV10", "before_relaxation": {"source": "a guess, made by putting other elements into another crystal's structure, and relaxing or resizing it with learned potentials", "space_group": "Fm-3m", "cell": {"a": 10.134}, "sites": [["K", "8c", 0.25, 0.25, 0.25], ["Yb", "4a", 0, 0, 0], ["Cu", "4b", 0.5, 0.5, 0.5], ["Cl", "24e", 0.2569, 0, 0]]}}, "values": {"formation_energy_eV_per_atom": -2.036, "energy_above_hull_meV_per_atom": 31, "cohesive_energy_eV_per_atom": 3.64, "band_gap_eV": 0.0, "states_at_fermi_level_per_eV_per_atom": 0.51, "unenhanced_sommerfeld_coefficient_mJ_per_K2_per_mol_of_atoms": 1.19, "density_g_per_cm3": 3.41, "volume_Å3_per_atom": 25.72, "magnetic_order": "ferromagnetic", "kind_of_order_is_decided_in_this_method": false, "net_moment_μB_per_formula_unit": 1.0, "formation_energy_with_spin_orbit_eV_per_atom": -2.042, "band_gap_with_spin_orbit_eV": 0.0, "states_at_fermi_level_with_spin_orbit_per_eV_per_atom": 0.53, "dimensions_of_bonding": 3, "is_polar": false, "nearest_neighbours_Å": {"Cu–Cl": 2.45, "Yb–Cl": 2.6, "K–Cl": 3.57}, "neighbours": {"K": "12 Cl at 3.57 Å [KCl₁₂ cuboctahedron]", "Yb": "6 Cl at 2.60 Å [YbCl₆ octahedron]", "Cu": "6 Cl at 2.45 Å [CuCl₆ octahedron]", "Cl": "1 Cu at 2.45 Å, 1 Yb at 2.60 Å and 4 K at 3.57 Å"}, "lowest_mixture_of_other_formulas": [{"formula": "K5Yb3Cl12", "space_group": "P-62m", "share_of_atoms": 0.588, "formation_energy_eV_per_atom": -2.554, "structure_is_by_analogy": true}, {"formula": "KCuCl3", "space_group": "P2_1/c", "share_of_atoms": 0.235, "formation_energy_eV_per_atom": -1.425, "structure_is_from": "the Materials Project"}, {"formula": "Cu3Cl4", "space_group": "I-42m", "share_of_atoms": 0.123, "formation_energy_eV_per_atom": -0.725, "structure_is_from": "OQMD"}, {"formula": "KYb2Cl6", "space_group": "P-31m", "share_of_atoms": 0.053, "formation_energy_eV_per_atom": -2.619, "structure_is_by_analogy": true}], "energy_above_that_mixture_meV_per_atom": 31}, "notes_on_the_results": {"notes": ["Through its 6 Cl, Yb shares corners with 6 Cu. Through its 6 Cl, Cu shares corners with 6 Yb. That count leaves out K.", "The relaxed crystal is itself among the listed phases, one built by analogy with a form of K₂LuCuCl₆.", "r²SCAN binds trivalent Yb too weakly, by about 0.6 eV for each Yb atom beyond its usual error, and divalent YbCl₂ by 0.4, in our tests against measurement. It also puts Yb's filled 4f levels too high, which narrows the gap of a compound of divalent Yb or closes it. r²SCAN binds monovalent Cu in halides too weakly against divalent Cu and the metal, by 0.3 to 0.5 eV for each Cu atom in our tests against measurement. So it makes the real CuCl, CuBr and CuI unstable, and halides with less Cu too stable.", "The magnetic order is undecided, since the lowest states are too close to rank with confidence.", "A distortion to a lower symmetry strains the crystal by up to 0.5% and shifts atoms by up to 0.03 Å, which is averaged out in the structure that is given.", "With an open 4f shell on Yb, the crystal may really have a gap: in our tests r²SCAN left none in NaYbS₂, to which HSE06 gave 2.2 eV."]}, "run_times": {"relaxation_and_ground_state": ["The learned potential PET-MAD, first guess at the structure, which DFT may not use (10 atoms): 14 s on 4 vCPUs (AMD EPYC).", "r²SCAN+rVV10 single point, 8 runs (spin-polarised): from 28 s (10 atoms, 4×4×4 k-mesh, light settings) to 2.4 min (20 atoms, 32 k-points, light settings) on 4 vCPUs (Intel Xeon), summing to 9.8 min.", "r²SCAN+rVV10 relaxation, 4 runs (spin-polarised): from 41 s (10 atoms, 7×7×7 k-mesh, 2 steps) to 14 min (20 atoms, 72 k-points, 17 steps) on 16 vCPUs (Intel Xeon), summing to 26 min.", "r²SCAN+rVV10 single point, 6 runs (light settings): from 8 s (10 atoms, 4×4×4 k-mesh) to 27 s (20 atoms, 32 k-points, spin-polarised) on 4 vCPUs (Intel Xeon), summing to 96 s.", "r²SCAN+rVV10 single point, 4 runs (20 atoms, spin-polarised): from 12 s (32 k-points, light settings) to 73 s (200 k-points) on 16 vCPUs (Intel Xeon), summing to 1.9 min.", "r²SCAN+rVV10 relaxation, 2 runs (10 atoms, spin-polarised): 21 s (196 k-points, 6 steps) and 24 s (7×7×7 k-mesh, 2 steps) on 16 vCPUs (Intel Xeon).", "r²SCAN+rVV10 single point with band energies, 3 runs (10 atoms, 7×7×7 k-mesh, spin-polarised): from 18 s (bands at 11 k-points) to 25 s (bands at 101 k-points) on 16 vCPUs (Intel Xeon), summing to 62 s.", "r²SCAN+rVV10 single point with density of states (10 atoms, 4×4×4 k-mesh, 8×8×8 k-mesh for the density of states, spin-polarised): 10 s on 16 vCPUs (Intel Xeon).", "r²SCAN+rVV10+SOC single point with density of states (10 atoms, 4×4×4 k-mesh, 8×8×8 k-mesh for the density of states): 72 s on 16 vCPUs (Intel Xeon).", "Together these used 9.1 vCPU-hours."]}}